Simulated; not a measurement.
{"material": "amorphous Ge₁₆Se₆₂Te₂₂", "nominal_atomic_percent": {"Ge": 16.0, "Se": 62.0, "Te": 22.0}, "how_its_cells_were_made": "A learned potential (a NEP) cooled 6 melts of about 100 atoms (starting temperature 1200 K) at 0.7 K/ps, under 0.3 GPa, and another, PET-MAD, annealed them. VASP, in r²SCAN+rVV10 without spin, then relaxed each glass's atoms and volume at 0 K. The melts were cooled under a load, which was chosen to bring six trial glasses near their measured densities. So fast a quench leaves more disorder than a real glass has, and the composition may really crystallise or unmix.", "cell": "Number 5 of 6. One cell's values scatter about the glass's.", "atoms_in_the_cell": {"Ge": 16, "Se": 62, "Te": 22}, "structure": {"method": "A learned potential's quench, last relaxed in r²SCAN+rVV10 by our DFT code.", "cubic_cell_side_angstrom": 14.791, "positions_angstrom": {"Ge": [[5.74, 13.81, 8.16], [4.69, 7.46, 6.98], [0.53, 7.26, 2.38], [11.34, 7.68, 7.69], [6.3, 13.42, 1.99], [2.93, 8.44, 4.03], [11.75, 12.19, 5.19], [7.18, 14.02, 11.64], [13.65, 12.85, 8.18], [11.08, 8.62, 11.27], [3.64, 11.77, 3.23], [3.05, 12.89, 14.68], [12.5, 8.93, 4.22], [8.65, 6.55, 6.89], [8.58, 3.8, 4.39], [8.8, 11.41, 11.4]], "Se": [[5.16, 14.31, 10.43], [13.63, 4.72, 0.27], [9.0, 13.48, 10.22], [1.16, 6.98, 4.66], [12.05, 7.41, 13.04], [2.57, 10.6, 4.98], [3.36, 10.81, 13.48], [13.66, 10.99, 4.48], [8.86, 7.81, 11.06], [10.19, 9.18, 3.66], [5.06, 7.51, 4.6], [3.58, 13.57, 7.22], [14.43, 0.07, 7.1], [4.64, 9.65, 7.86], [7.84, 9.69, 10.08], [8.88, 8.35, 0.16], [9.05, 4.77, 13.87], [7.09, 11.19, 1.91], [2.35, 3.93, 3.42], [7.25, 1.97, 1.63], [6.48, 2.88, 3.67], [11.77, 14.5, 4.63], [11.51, 12.02, 7.54], [1.58, 10.85, 11.92], [9.58, 2.05, 9.64], [10.06, 3.16, 2.63], [14.64, 9.53, 12.82], [10.43, 5.51, 8.08], [7.58, 1.22, 12.89], [7.39, 12.07, 7.82], [5.06, 14.19, 0.1], [0.59, 11.18, 8.07], [13.46, 2.95, 1.87], [8.27, 14.71, 2.19], [10.52, 12.73, 14.73], [2.47, 8.54, 1.71], [14.12, 4.68, 10.97], [9.35, 8.81, 7.11], [2.0, 2.59, 7.17], [11.89, 11.04, 0.91], [4.07, 7.55, 11.19], [12.95, 7.37, 5.96], [0.95, 5.55, 0.77], [13.16, 0.54, 13.68], [13.4, 13.44, 10.46], [14.31, 5.55, 8.76], [13.07, 7.9, 2.15], [12.62, 8.61, 9.44], [1.89, 14.36, 13.21], [2.82, 6.46, 12.89], [9.77, 11.47, 4.09], [2.64, 6.49, 7.74], [8.63, 6.18, 4.52], [1.86, 12.71, 1.95], [11.0, 10.85, 12.04], [4.88, 10.41, 1.65], [6.21, 0.94, 6.85], [7.31, 12.18, 13.12], [2.28, 4.29, 12.28], [5.01, 13.55, 3.98], [9.39, 2.87, 6.44], [4.18, 2.91, 12.88]], "Te": [[13.5, 1.21, 10.17], [11.77, 5.06, 11.95], [0.73, 1.11, 0.06], [3.3, 2.01, 1.96], [2.36, 12.55, 9.26], [8.61, 0.49, 6.14], [12.23, 3.84, 3.88], [7.6, 2.88, 10.96], [11.4, 0.19, 0.69], [6.65, 5.61, 13.19], [0.88, 14.08, 5.04], [14.22, 11.15, 0.05], [11.27, 1.74, 11.65], [3.57, 3.92, 5.64], [6.44, 5.84, 8.03], [9.58, 6.07, 1.17], [6.43, 7.71, 0.16], [14.48, 3.64, 7.1], [13.69, 14.52, 2.99], [4.83, 3.86, 0.32], [6.33, 10.52, 6.11], [2.26, 8.25, 9.57]]}}, "density": {"method": "The volume that VASP's r²SCAN+rVV10 gave after the learned potential's quench.", "known_error": "It was about 4% under the measured density in 32 chalcogenide glasses and films.", "g_per_cm3": 4.55}, "thermal_conductivity": {"method": "Calculated by the harmonic theory of Allen and Feldman, in r²SCAN+rVV10 without spin, by our plane-wave PAW DFT code. That relaxed the cell's atoms again at its volume, to 0.003 eV/Å, and found its force constants by perturbation theory, at 300 eV and Γ. They were interpolated to 4×4×4 wavevectors, with the long-ranged forces of the Born charges. A mode's diffusivity sums its couplings to the others by the heat flux, and we gave that sum's delta function a Gaussian's standard deviation of 0.34 meV, which is four spacings of the lower half of the modes. The modes have Bose–Einstein statistics, and the structure is frozen at every temperature. Anharmonicity, the long free paths of sound waves, any electrons' heat and a film's interfaces are left out.", "known_error": "It usually reads low, and it failed its check on changes. For about 35 chalcogenide glasses and films at room temperature, it gave a median of about 0.75 of the measured value, and 0.6 to 1.15 for eight in ten. Most bulk selenides read about 0.7, as did Ge₂Sb₂Te₅, the best-measured film, while one laboratory's films and two Te-rich glasses mostly read high. It followed the changes among bulk Ge–Ga–Se glasses, but among like tellurides it did worse than assuming none. Other temperatures are unchecked, and many such glasses soften or crystallise below 600 K.", "at_300_k_w_per_m_k": 0.125, "along_x_y_and_z_at_300_k_w_per_m_k": [0.126, 0.125, 0.124], "by_temperature_w_per_m_k": {"100 K": 0.116, "150 K": 0.121, "200 K": 0.123, "250 K": 0.124, "300 K": 0.125, "400 K": 0.126, "500 K": 0.126, "600 K": 0.126}}, "dielectric_response": {"method": "Perturbation theory in r²SCAN+rVV10 by our DFT code, on one shifted k-point, with the ions' part from the harmonic modes at Γ. One soft mode can dominate that part in a cell.", "known_error": "These weren't checked against measurements, and defect levels in a quenched cell's gap can inflate them. In 99 chalcogenide cells the electronic constant was a median 6% above that of a method in VASP, and the static one 9%.", "electronic_dielectric_constant": 8.11, "static_dielectric_constant": 12.6, "mean_born_charges_e": {"Ge": 2.46, "Se": -0.8, "Te": 0.45}}, "run_times": ["r²SCAN+rVV10 relaxation, perturbation theory with a field and Allen–Feldman sums in our DFT code (100 atoms): 1,154 s on 16 vCPUs (AMD EPYC)."]}